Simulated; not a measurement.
{"material": "amorphous Al₈₃Sc₁₇ oxynitride with 18% N", "family": "amorphous high-κ oxides", "design": {"base": "Al", "second": "Sc", "second_percent": 17, "third": null, "third_percent": 0, "fourth": null, "fourth_percent": 0, "nitrogen": 18}, "nominal_atomic_percent": {"Al": 34.93, "N": 10.42, "O": 47.49, "Sc": 7.15}, "method": "One cell of this glass, which learned potentials quenched from the melt and DFT then relaxed. One cell's values scatter about the glass's. Springs kept the hot anions from pairing. So fast a quench leaves more disorder than a real glass has, and the composition may really crystallise or unmix. VASP then calculated the cells in r²SCAN+rVV10 at one k-point, without spin. A cell counts as relaxed if no force is over 0.15 eV/Å. A learned potential proposes how the ions follow a strain or a field, and directions in which it slides are pinned. That can leave one cell's modulus a fifth too high. The moduli are Voigt's averages, an upper bound. Neighbours are counted within 1.32 times the cation's usual distance to its three nearest anions, and their means are over the cations. The mean bond length averages each kind of bond's median. The formation energy is from the elements' crystals and molecules, whose runs had their own cutoff and k-meshes, with no correction. The electrons' responses are plain r²SCAN's. The spectrum is of independent electrons on a finer mesh, with the empty bands raised by HSE06's shift. Tauc's line is fitted where α is 30,000 to 200,000 per cm, and no gap is given where it ends well below the cells' lowest transitions. The index is at 633 nm, from ε∞ in a finite field, with that spectrum's dispersion.", "check_against_measurements": {"summary": "Against measurements on dense films and bulk glasses of oxides and oxynitrides, this method's mean error, and its root-mean-square error in a change, were: density 1% low and 5% (45 cases); Young's modulus 18% low and 21% (29 cases); index 1% high and 3% (34 cases); dielectric constant κ 3% low and 37% (76 cases); Tauc gap 13% low and 23% (31 cases, and 1 with no value). Over amorphous materials of all sorts, they were 1% high and 2% for 50 bond lengths, and 1% high and 13% for 53 coordination numbers. No formation energy or thermal conductivity was compared.", "properties": {"density": {"bar": "met", "least_change_taken_as_resolved": "12%"}, "Young's modulus": {"bar": "missed, with an error in a change of 21% (23% among films), against a bar of 11% and 64% for predicting no change", "least_change_taken_as_resolved": "26%"}, "refractive index": {"bar": "missed, with an error in a change of 4.1% among films, against a bar of 3.5% and 19% for predicting no change", "least_change_taken_as_resolved": "7%"}, "dielectric constant κ": {"bar": "missed, with an error in a change of 37% (45% among films), against a bar of 15% and 90% for predicting no change", "least_change_taken_as_resolved": "57%"}, "Tauc gap": {"bar": "missed, with an error in a change of 23%, against a bar of 9% and 39% for predicting no change", "least_change_taken_as_resolved": "26%"}, "mean bond length": {"bar": "missed, with an error in a change of 2.7% among films, against a bar of 2% and 22% for predicting no change", "least_change_taken_as_resolved": "4%"}, "mean coordination number": {"bar": "missed, with an error in a change of 13% (15% among films), against a bar of 10% and 69% for predicting no change", "least_change_taken_as_resolved": "17%"}}}, "atoms_in_the_cell": {"Al": 35, "N": 10, "O": 48, "Sc": 7}, "density_g_per_cm3": 3.308, "youngs_modulus_gpa": 179.402, "mean_coordination": 4.667, "mean_bond_length_angstrom": 1.896, "formation_energy_ev_per_atom": -2.975, "static_dielectric_constant": 11.27, "refractive_index": 1.842, "tauc_gap_ev": 4.878, "bulk_modulus_gpa": 140.238, "shear_modulus_gpa": 69.709, "electronic_dielectric_constant": 3.317, "hse06_gap_between_levels_at_gamma_ev": 4.874, "failures": [], "structure_from_the_learned_potential": {"cubic_cell_side_angstrom": 10.287, "positions_angstrom": {"Al": [[2.533, 3.197, 8.708], [7.327, 2.24, 10.194], [1.141, 6.703, 1.932], [5.164, 4.326, 9.289], [9.611, 8.019, 8.335], [0.109, 9.341, 5.584], [1.838, 3.81, 1.557], [2.249, 6.769, 4.903], [4.408, 1.438, 10.087], [2.21, 7.861, 7.321], [3.15, 0.03, 8.269], [3.807, 5.509, 6.923], [3.652, 4.383, 4.079], [2.411, 0.654, 5.323], [1.658, 3.59, 6.074], [5.566, 7.017, 5.18], [9.311, 4.71, 0.95], [1.247, 1.041, 0.277], [7.659, 8.839, 6.468], [6.386, 9.84, 9.034], [9.233, 0.73, 8.231], [9.741, 1.848, 5.397], [4.268, 7.118, 2.724], [5.027, 9.784, 4.807], [6.899, 1.335, 6.513], [0.49, 0.996, 2.862], [3.105, 9.924, 2.269], [6.933, 4.672, 7.139], [1.326, 5.68, 9.182], [8.041, 2.584, 2.601], [4.611, 2.625, 6.419], [10.004, 4.604, 3.851], [7.916, 0.0, 3.715], [9.592, 3.577, 8.179], [9.602, 6.183, 6.54]], "N": [[0.472, 4.94, 2.174], [3.479, 0.289, 3.927], [0.57, 6.795, 7.818], [4.064, 3.794, 7.857], [7.545, 10.286, 7.644], [5.782, 8.343, 9.854], [2.565, 4.994, 5.424], [8.985, 1.005, 2.624], [2.609, 1.47, 9.402], [0.649, 0.595, 4.705]], "O": [[8.114, 5.881, 1.587], [10.084, 0.41, 9.818], [8.787, 8.128, 9.856], [6.152, 0.232, 3.54], [8.064, 1.321, 5.151], [3.761, 8.439, 1.569], [3.532, 7.22, 6.115], [7.122, 6.465, 4.373], [4.755, 5.68, 3.719], [6.438, 2.994, 6.843], [8.377, 7.382, 7.116], [6.322, 2.992, 2.537], [10.029, 9.513, 7.353], [4.7, 3.18, 4.747], [8.694, 9.018, 4.916], [9.972, 1.964, 7.122], [5.894, 7.016, 1.905], [3.208, 3.531, 2.616], [2.721, 2.183, 6.197], [2.977, 6.238, 8.338], [4.301, 0.699, 1.383], [4.847, 0.434, 8.695], [8.749, 4.65, 6.958], [2.194, 4.163, 10.142], [2.466, 6.805, 3.142], [6.038, 8.63, 5.928], [2.696, 8.749, 8.855], [10.209, 7.918, 2.253], [9.898, 6.096, 4.773], [9.925, 4.765, 9.584], [1.753, 6.744, 0.314], [5.602, 5.702, 6.461], [0.341, 3.319, 4.902], [7.792, 8.916, 2.393], [8.404, 3.981, 3.598], [4.814, 5.668, 0.053], [2.619, 9.852, 6.682], [6.77, 4.989, 8.866], [4.778, 8.187, 3.998], [5.583, 2.766, 10.071], [1.145, 3.894, 7.765], [5.235, 0.917, 6.022], [1.027, 2.237, 1.607], [1.203, 8.014, 5.533], [8.414, 2.359, 8.833], [8.36, 3.207, 0.97], [7.0, 0.49, 0.195], [1.419, 10.153, 1.699]], "Sc": [[6.634, 5.116, 2.928], [6.74, 6.617, 0.021], [9.292, 9.349, 1.039], [5.9, 9.134, 1.514], [8.608, 7.323, 3.36], [3.741, 7.388, 9.953], [4.791, 1.898, 3.163]]}}, "structure_relaxed_by_dft": {"cubic_cell_side_angstrom": 10.285, "positions_angstrom": {"Al": [[2.53, 3.194, 8.711], [7.334, 2.237, 10.196], [1.139, 6.704, 1.928], [5.17, 4.319, 9.292], [9.615, 8.017, 8.336], [0.107, 9.337, 5.586], [1.831, 3.809, 1.551], [2.25, 6.764, 4.898], [4.407, 1.436, 10.09], [2.21, 7.866, 7.314], [3.157, 0.025, 8.266], [3.81, 5.507, 6.921], [3.646, 4.385, 4.075], [2.41, 0.651, 5.324], [1.654, 3.583, 6.073], [5.55, 7.02, 5.179], [9.302, 4.712, 0.948], [1.244, 1.036, 0.275], [7.654, 8.835, 6.469], [6.39, 9.837, 9.038], [9.236, 0.733, 8.231], [9.74, 1.845, 5.395], [4.265, 7.119, 2.72], [5.017, 9.784, 4.807], [6.898, 1.338, 6.514], [0.493, 0.998, 2.861], [3.098, 9.918, 2.266], [6.938, 4.677, 7.132], [1.319, 5.674, 9.175], [8.043, 2.586, 2.606], [4.609, 2.625, 6.416], [10.001, 4.607, 3.855], [7.915, 0.003, 3.721], [9.591, 3.578, 8.177], [9.605, 6.183, 6.536]], "N": [[0.467, 4.943, 2.172], [3.475, 0.296, 3.92], [0.582, 6.801, 7.807], [4.065, 3.789, 7.857], [7.546, 0.002, 7.647], [5.783, 8.337, 9.858], [2.561, 4.994, 5.426], [8.987, 1.004, 2.626], [2.609, 1.466, 9.398], [0.648, 0.587, 4.702]], "O": [[8.104, 5.878, 1.587], [10.081, 0.406, 9.815], [8.785, 8.131, 9.855], [6.155, 0.229, 3.544], [8.064, 1.313, 5.155], [3.758, 8.437, 1.566], [3.54, 7.212, 6.109], [7.114, 6.469, 4.372], [4.751, 5.688, 3.73], [6.441, 2.999, 6.832], [8.381, 7.383, 7.112], [6.322, 2.99, 2.532], [10.026, 9.513, 7.352], [4.697, 3.188, 4.747], [8.689, 9.018, 4.916], [9.972, 1.968, 7.118], [5.887, 7.016, 1.903], [3.205, 3.54, 2.609], [2.723, 2.183, 6.19], [2.983, 6.233, 8.333], [4.295, 0.7, 1.386], [4.846, 0.418, 8.711], [8.75, 4.655, 6.958], [2.184, 4.163, 10.136], [2.467, 6.799, 3.135], [6.036, 8.632, 5.924], [2.696, 8.743, 8.855], [10.199, 7.914, 2.246], [9.894, 6.101, 4.77], [9.921, 4.765, 9.581], [1.75, 6.735, 0.311], [5.6, 5.698, 6.456], [0.341, 3.316, 4.898], [7.789, 8.915, 2.397], [8.399, 3.992, 3.597], [4.812, 5.651, 0.069], [2.631, 9.84, 6.677], [6.77, 4.989, 8.86], [4.776, 8.195, 3.986], [5.589, 2.758, 10.061], [1.146, 3.894, 7.765], [5.234, 0.922, 6.015], [1.031, 2.234, 1.603], [1.212, 8.02, 5.518], [8.422, 2.359, 8.837], [8.361, 3.208, 0.975], [7.006, 0.488, 0.203], [1.413, 10.148, 1.696]], "Sc": [[6.623, 5.121, 2.93], [6.741, 6.606, 0.028], [9.285, 9.351, 1.04], [5.897, 9.136, 1.535], [8.604, 7.329, 3.366], [3.729, 7.371, 9.954], [4.791, 1.905, 3.163]]}}, "run_times": ["melt and quench on the learned potential PET-MAD-S 1.6 (with VASP's single points, to correct its pressure), 6 runs (100 to 102 atoms): 5,392 to 9,258 s each on 4 vCPUs (AMD EPYC).", "r²SCAN+rVV10 relaxation in VASP, 6 runs (100 to 102 atoms): 224 to 802 s each on 16 vCPUs (AMD EPYC, Intel Xeon).", "r²SCAN response to a field in VASP, 4 runs (100 to 102 atoms): 989 to 1,575 s each on 16 vCPUs (AMD EPYC).", "r²SCAN+rVV10 force constants in VASP, 4 runs (100 to 102 atoms): 423 to 850 s each on 16 vCPUs (AMD EPYC, Intel Xeon).", "r²SCAN+rVV10 elastic constants in VASP, 6 runs (100 to 102 atoms): 674 to 1,337 s each on 16 vCPUs (AMD EPYC).", "HSE06 levels in VASP, 4 runs (100 to 102 atoms): 120 to 250 s each on 16 vCPUs (AMD EPYC, Intel Xeon).", "r²SCAN optical spectrum in VASP, 4 runs (100 to 102 atoms): 521 to 801 s each on 16 vCPUs (AMD EPYC)."]}